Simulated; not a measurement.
{"formula": "Sr3Ag4In4", "space_group": "Immm", "property": "surface energy and work function", "of": {"face": "(1 0 0)", "termination": "Sr3Ag4In4, with Sr3Ag4In4 at 2.35 Å beneath it as cut"}, "method": {"name": "r²SCAN on a slab", "program": "dft", "known_error": "In our r²SCAN tests, work functions were 0.2 eV too low on average and up to 0.7 (37 faces of 16 crystals), and five elements' mean surface energies within 21% of measurement; compounds' are untested."}, "notes": ["The surface stress is rough: in our test on one face of a metal, it went from 0.8 to 1.9 N/m with the mesh and the thickness.", "The cut breaks 13.0 Sr–Ag (3.39 to 3.41 Å), 13.0 Sr–In (3.42 to 3.88 Å) and 6.5 Ag–In (2.89 Å) bonds per nm², for the two new faces together.", "The slab is bare and stoichiometric. A learned potential (PET-OMat) chose its cut and starting positions, from which r²SCAN relaxed it. A reconstruction may have been missed, and no other thickness was tried."], "structure": {"cell": {"a": 4.697, "b": 7.832, "c": 15.77}, "sites": [["Sr", "2a", 0, 0, 0], ["Sr", "4j", 0.5, 0, 0.3722], ["Ag", "4h", 0, 0.1837, 0.5], ["Ag", "4i", 0, 0, 0.2169], ["In", "8l", 0, 0.3057, 0.3293]], "relaxed_in": "r²SCAN", "starting_structure": "a calculated one from the Alexandria database", "slab": {"atoms": 55, "thickness_A": 11.7, "surface_cell": {"a": 7.83, "b": 15.77, "gamma": 90.0}}}, "values": {"surface_energy_J_per_m2": 0.76, "work_function_eV": 3.5, "tensile_surface_stress_averaged_over_directions_N_per_m": 0.5, "outer_atoms_move_out_from_slab_middle_A": {"Sr": {"least": -0.38, "greatest": 0.05}, "Ag": -0.11, "In": 0.06}}, "ground_state": {"method": "r²SCAN", "program": "dft", "energy_above_hull_meV_per_atom": 41, "magnetic_order": "none"}, "run_times": {"this_property": ["The learned potential PET-OMat, first guess at the structure, which DFT may not use (11 atoms): 10 s on 4 vCPUs (AMD EPYC).", "The learned potential PET-OMat, screening and relaxations of candidate slabs, 3 runs (at most 112 atoms): from 44 s (1 face) to 5.4 min (13 faces) on 16 vCPUs, summing to 6.9 min.", "r²SCAN relaxation in a fixed cell, 4 runs (cell with vacuum): from 38 s (22 atoms, 40 k-points, 5 steps) to 2.5 min (44 atoms, 16 k-points, 5 steps) on 16 vCPUs (Intel Xeon), summing to 5.4 min.", "r²SCAN single point, 8 runs: from 29 s (11 atoms, 784 k-points) to 2.4 min (44 atoms, 36 k-points, cell with vacuum) on 16 vCPUs (Intel Xeon), summing to 10 min.", "Together these used 6.0 vCPU-hours.", "These runs were for 4 cuts of its faces together."]}}